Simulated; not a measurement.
{"formula": "Sr2LaMg2In2", "space_group": "R-3m", "property": "plasma frequency and Fermi velocity", "method": {"name": "r²SCAN", "program": "The DFT code and BoltzTraP2 26.3.1", "known_error": "In our tests on 28 metals, its plasma frequencies missed the measured ones by 13% in the median and were mostly too high, most of all in the magnets Fe and FeSn, at 1.7 and 2.6 times the measured."}, "notes": ["BoltzTraP2 interpolated the bands from 256 irreducible k-points. The sums over the Fermi surface are at 300 K, without spin–orbit coupling. The plasma frequency is Drude's, unscreened. All electrons are taken to have one mean free path λ, which isn't calculated. Correlations that make electrons heavier are left out.", "These are the figures of the magnetic order that is given, and can change much with that order.", "The remaining notes are on the crystal's structure and ground state.", "r²SCAN can give a metal moments that are too large, or that the real one lacks, and can choose the wrong order."], "caution": "The crystal's structure or ground state is in some doubt; see the notes after the results.", "values": {"plasma_frequency_eV": 2.37, "rms_fermi_velocity_1e5_m_per_s": 4.4, "resistivity_times_mean_free_path_1e-16_ohm_m2": 40.9, "lowest_plasma_frequency_eV": 2.35, "highest_plasma_frequency_eV": 2.38, "resistivity_times_mean_free_path_along_best_axis_1e-16_ohm_m2": 40.8, "resistivity_times_mean_free_path_along_worst_axis_1e-16_ohm_m2": 41.2, "spin_polarisation_of_current_percent": -19}, "structure": {"cell": {"a": 5.049, "c": 33.555}, "sites": [["Sr", "6c", 0, 0, 0.1178], ["La", "3a", 0, 0, 0], ["Mg", "6c", 0, 0, 0.3831], ["In", "6c", 0, 0, 0.2776]], "relaxed_in": "r²SCAN", "starting_structure": "a calculated one from the Alexandria database"}, "ground_state": {"method": "r²SCAN", "program": "dft", "energy_above_hull_meV_per_atom": 49, "magnetic_order": "ferromagnetic", "kind_of_order_is_decided_in_this_method": false}, "notes_on_the_results": {"notes": ["The plasma frequency is 2.38 eV in the ab plane and 2.35 along c, with a root mean square of 2.37.", "The resistivity times λ is 40.8 × 10⁻¹⁶ Ω m² in the ab plane and 41.2 along c, with a harmonic mean of 40.9.", "The mean plasma frequency is 1.51 eV for the majority spin and 1.83 eV for the minority spin, which add in squares. In these sums the two spins have 0.15 and 0.24 states per eV and atom, with root-mean-square velocities of 4.48 and 4.35 × 10⁵ m/s. With one relaxation time, the current's spin polarisation is 19%, in favour of the minority spin.", "The remaining notes are on the crystal's structure and ground state.", "The magnetic order is undecided, since no order with opposed spins was tried."]}, "run_times": {"this_property": ["r²SCAN single point with band energies, 5 runs (7 atoms, 432 k-points, spin-polarised): from 18 s (bands at 48 k-points) to 29 s (bands at 320 k-points) on 16 vCPUs (AMD EPYC), summing to 2.0 min.", "BoltzTraP2, band interpolation and Boltzmann transport, 3 runs (7 atoms, 10 bands): from 8 s (48 irreducible k-points) to 8 s (256 irreducible k-points) on 4 vCPUs (Intel Xeon), summing to 24 s.", "Together these used 34 vCPU-minutes."]}}